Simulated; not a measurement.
{"formula": "Mg2VN3", "space_group": "Cmc2_1", "property": "elastic stiffness", "method": {"name": "r²SCAN, from the stresses under strains of about 1% with the atoms relaxed, at 0 K", "program": "dft", "known_error": "In our tests of r²SCAN on semiconductors and insulators without moments, the bulk modulus was typically 6% from the measured one (167 crystals), and the shear modulus 4%, mostly too high (57)."}, "notes": ["The constants are the independent ones, in Voigt's notation, with x along a and y in the plane of a and b.", "The first three moduli are a polycrystal's, as Hill's means of Reuss's and Voigt's bounds, and they give the sound speeds and the Debye temperature. The hydrostatic bulk modulus is a single crystal's, in the limit of zero pressure. The minimum conductivity is Cahill's estimate of what vibrations alone would carry in the same solid fully disordered, at high temperature, and isn't the crystal's.", "An elastically stable crystal can still have unstable vibrations.", "The remaining notes are on the crystal's structure and ground state.", "The gap in r²SCAN is typically 20 to 30% too narrow, by our tests."], "structure": {"cell": {"a": 9.849, "b": 5.788, "c": 5.05}, "sites": [["Mg", "8b", 0.1648, 0.1661, 0], ["V", "4a", 0, 0.3361, 0.4943], ["N", "4a", 0, 0.3641, 0.1296], ["N", "8b", 0.1484, 0.1839, 0.5824]], "relaxed_in": "r²SCAN", "starting_structure": "a calculated one from the Materials Project"}, "values": {"bulk_modulus_GPa": 136, "shear_modulus_GPa": 58.1, "young_modulus_GPa": 153, "poisson_ratio": 0.31, "elastically_stable": true, "elastic_constants_GPa": {"C11": 249, "C12": 102, "C13": 105, "C22": 246, "C23": 120, "C33": 137, "C44": 79.5, "C55": 79.5, "C66": 57.7}, "density_g_per_cm3": 3.27, "hydrostatic_bulk_modulus_GPa": 129, "bulk_modulus_bounds_GPa": [129, 143], "shear_modulus_bounds_GPa": [52.5, 63.6], "universal_anisotropy_index": 1.2, "bulk_over_shear_modulus": 2.34, "young_moduli_along_x_y_z_GPa": [167, 140, 63.2], "linear_compressibilities_along_x_y_z_per_TPa": [1.33, 0.77, 5.63], "longitudinal_sound_speed_km_per_s": 8.09, "transverse_sound_speed_km_per_s": 4.22, "mean_sound_speed_km_per_s": 4.72, "debye_temperature_K": 614, "minimum_lattice_thermal_conductivity_W_per_m_K": 1.8}, "ground_state": {"method": "r²SCAN", "program": "dft", "energy_above_hull_meV_per_atom": 0, "magnetic_order": "none"}, "run_times": {"this_property": ["r²SCAN relaxation in a fixed cell for the elastic constants, 7 runs (12 atoms, 120 k-points): from 12 s (2 steps) to 44 s (4 steps) on 4 vCPUs, summing to 3.2 min."]}}